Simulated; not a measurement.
{"formula": "BaSrCa2S4", "space_group": "Imma", "property": "orbital make-up of the electronic states", "method": {"name": "r²SCAN+rVV10, with Löwdin's projections of the states", "program": "our DFT code", "known_error": "In our tests on 61 crystals, our DFT code and VASP agreed within 0.05 eV on a centre and 1 point on a share nine times in ten, but another choice of orbitals often changes a share by 10 to 60% of itself, and typically moves a centre by 0.1 eV, or by 0.3 for an early metal's d and 0.7 for a metal's p."}, "notes": ["Our DFT code projects the states on free atoms' orbitals, made orthogonal by Löwdin's method, and our own script averages over energy, so counts and shares are approximate.", "A shell's centre is the mean energy of the middle 80% of its filled states, over all its element's atoms, and its marks are the means around their 10% and 90% points. Its count includes its share of the bonds, so a formally empty shell has one too.", "Energies are from the valence-band top, and states are counted down to −17 eV. A shell may have gaps between its marks, so its centre is a mean and needn't be a level. Weight in a distant band can pull a mark far out, and the centre too.", "The shares of the highest filled and the lowest empty state are means over any states that are degenerate with them. Those within 0.3 eV can differ, since a flatter band nearby can outweigh that state.", "The rest of the states lies in shells that aren't named, such as most elements' outer s, or in no orbital, as between the atoms. Most metals' empty p shells aren't projected on, so their neighbours' counts and shares take in part of that weight.", "The empty d shells of Ba, Sr and Ca are projected on for the shares, and not for the counts.", "The d shells of Ba, Sr and Ca are wide enough to take in part of the neighbours' states, so their weight in the filled states can be too high.", "These states are calculated without spin–orbit coupling, which would split Ba 5p.", "The remaining notes are on the crystal's structure and ground state.", "The gap in r²SCAN+rVV10 is typically 20 to 30% too narrow, by our tests."], "values": {"filled_shells": {"Ba 5p": {"electrons_per_atom": 6.0, "centre_eV": -11.44, "lower_mark_eV": -12.2, "upper_mark_eV": -9.9}, "S 3p": {"electrons_per_atom": 5.5, "centre_eV": -1.19, "lower_mark_eV": -2.2, "upper_mark_eV": -0.5}}, "shares_within_0.3_eV_of_the_valence_band_top_percent": {"S 3p": 93, "Ca 3d": 2, "Ba 5d": 2, "Sr 4d": 1, "the rest": 3}, "shares_within_0.3_eV_of_the_conduction_band_bottom_percent": {"Ba 5d": 35, "Ca 3d": 34, "Sr 4d": 25, "S 3p": 3, "the rest": 4}, "shares_of_the_highest_filled_state_percent": {"S 3p": 97, "the rest": 3}, "shares_of_the_lowest_empty_state_percent": {"Ba 5d": 36, "Ca 3d": 32, "Sr 4d": 27, "S 3p": 2, "the rest": 4}}, "structure": {"cell": {"a": 8.392, "b": 8.426, "c": 11.894}, "sites": [["Ba", "4c", 0.25, 0.25, 0.25], ["Sr", "4a", 0, 0, 0], ["Ca", "4b", 0, 0, 0.5], ["Ca", "4d", 0.25, 0.25, 0.75], ["S", "8h", 0, 0.019, 0.7455], ["S", "8i", 0.2414, 0.25, 0.5092]], "relaxed_in": "r²SCAN+rVV10", "starting_structure": "a calculated one from the Alexandria database"}, "ground_state": {"method": "r²SCAN+rVV10", "program": "our DFT code", "energy_above_hull_meV_per_atom": 42, "magnetic_order": "none"}, "notes_on_the_results": {"notes": ["The highest energy at which Ba 5p holds most of the states is −11.22 eV, with no empty range between that and the next filled states."]}, "run_times": {"this_property": ["Our DFT code, r²SCAN+rVV10 single point with density of states, 2 runs (16 atoms, 5×5×5 k-mesh, 10×10×10 k-mesh for the density of states): 45 to 50 s each on 16 vCPUs (AMD EPYC).", "Of these, the runs added for the analysis of the shells (methods run: r²SCAN+rVV10) used 13 vCPU-minutes.", "Of these, the runs added for the analysis of the band edges (methods run: r²SCAN+rVV10) used 12 vCPU-minutes.", "A calculation may also rest on runs that weren't added for it."]}}